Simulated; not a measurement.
{"reaction": "[Cu(C₃H₂O₄)₂(H₂O)]²⁻ + e⁻ ⇌ [Cu(C₃H₂O₄)₂(H₂O)]³⁻", "what": "Reduction of Cu(II) with 2 × malonate, at a net charge of −2, to Cu(I), with no proton", "ligand": {"name": "malonate", "as_a_neutral_molecule": "C₃H₄O₄", "SMILES_without_its_movable_protons,_and_with_its_donors_numbered": "[O-:1]C(=[O:2])CC([O-:3])=[O:4]"}, "about": "An equilibrium in water at 25 °C and infinite dilution, of the sort that decides what wet etches, cleans and polishes dissolve and keep in solution. A complex here has one central atom, and is given in its lowest form found, with whatever number of bound waters that has. Ions and ligands are crossed to fill series, so many of these species would really precipitate, polymerise or react further, or form too slowly to be seen, and none of that is considered.", "series": ["Reduction of M(II) with 2 × malonate, at a net charge of −2, to M(I), with no proton", "Reduction of Cu(II) with 2 × L, at a net charge of −2, to Cu(I), with no proton", "Reduction of Cu(II) with n × malonate, at a net charge of +2 − 2n, to Cu(I), with no proton", "Reduction of Cu(II) with 2 × malonate, at a net charge of q, to Cu(I), with no proton"], "method": {"solvent": "There are two models of the water, both inside a continuum. The fuller one gives each solute 12 explicit outer waters, beyond any that are bound to its centre. The other has no outer waters. The continuum has no hydrogen bonds, and hydrates small or highly charged ions too weakly, so without outer waters a reaction that neutralises charge is often too favourable by many powers of ten.", "structures": "The learned potential OrbMol-v2, with a cheap continuum and corrections from DFT, searched the number of bound waters, the donors, the protons' places, the shape and the conformation. The lowest forms were then relaxed in B3LYP-D4 by PySCF, in C-PCM water with SMD's radii, with def2-SVP on H to F, def2-TZVP on heavier atoms (less the main groups' f functions), and diffuse functions on N, chalcogens and halogens. They were ranked by their free energy in ωB97M-V, the main method, less 8 kJ/mol for each bound water, which is our estimate of its gain from outer waters. The lowest was given outer waters, as were any close second and any likely form with one or two more bound waters, which may last only among outer ones. The lowest of those was then taken, by that method and the potential's vibrations, or by DFT's own where those were in doubt. It's used in every method. The model with no outer waters uses the form from which that cluster was begun, which needn't be its own lowest. Except under its clusters, a species is described below as it is with no outer waters.", "outer_waters": "The learned potential searched about 250 arrangements of the outer waters on that form, and B3LYP-D4 relaxed the whole of the likeliest cluster in which the solute keeps its protons and ligands. Its vibrations are from one-sided differences of DFT's forces, less the potential's estimate of their anharmonic error. A solute X has the chemical potential of X(H₂O)₁₂, less that of (H₂O)₁₂ at a twelfth of the liquid's concentration. One minimum so stands for the liquid's many arrangements. Bound waters may come off as it relaxes, which leaves more than 12 outer ones, and those further ones are subtracted at water's own chemical potential. The solute's conformation isn't searched again among the waters, so it may keep an inner hydrogen bond that they would really open. A free ligand, or an ion with only water's ligands, usually has the mean of two or three independent searches. Any CCSD(T) value with outer waters is ωB97M-V's, plus what CCSD(T) changes in the reaction without them, in which each proton is for this counted as H₃O⁺ less H₂O. There is none if a species has another form among the waters.", "free_energies": "All methods share the terms for nuclear motion: a rigid rotor with B3LYP-D4's unscaled harmonic vibrations, from differences of its forces, with Grimme's free-rotor entropy for modes under about 100 cm⁻¹. Small imaginary wavenumbers, which waters' nearly free turns often give, count as real. The terms include the spin's multiplicity and the symmetry number, which for a complex and its clusters is that of its donors on the nearest ideal polyhedron, halved if it's chiral and its ligand isn't. A linear complex has the whole molecule's, if that is larger. Other forms, conformers and orbital degeneracy aren't counted. Solutes are at 1 mol/L, and water is the pure liquid.", "stand_ins": "So it searched again, with a closed-shell element standing in for the centre, for the forms and outer waters of [Cu(C₃H₂O₄)₂(H₂O)]²⁻. DFT relaxed both results with the real element, and the second was taken if it was clearly lower or a new form.", "energies": "Final energies are single points by PySCF, in the def2-TZVPD basis with density fitting, in SMD's continuum of water at 25 °C, with SMD18's radii for Br and I and at least 2 Å for each metal. Elements past Kr have def2's scalar-relativistic core potentials, and there is no other relativity, no spin–orbit coupling and no counterpoise correction. The second continuum is C-PCM, with 1.2 times the van der Waals radii (1.32 Å for H, and at least 2.4 Å for metals) and no surface tensions. The values in a vacuum are on the same structures. There most ions with two or more negative charges don't bind their last electrons, which only the basis holds in. Open shells are unrestricted. Several fillings of the centre's open shell were tried where its levels lie close.", "water": "With outer waters, a water molecule's chemical potential is the step from (H₂O)₁₂ to (H₂O)₁₃, by the means of about 16 searches of each. Without them, it's that of one molecule in the continuum, at 55.34 mol/L.", "protons": "With outer waters, the proton's chemical potential is calculated, as the step from (H₂O)₁₂ to H⁺(H₂O)₁₂. Without them it isn't calculated: its hydration free energy is −1112.5 kJ/mol, which Tissandier and colleagues derived from measurements (as given by Kelly, Cramer and Truhlar, J. Phys. Chem. B 111, 408).", "electrons": "The electron is at the standard hydrogen electrode, with H₂ gas at 1 bar calculated in the same method.", "properties": "Charges, spins and Wiberg's bond orders are of ωB97M-V's orbitals in SMD, in intrinsic atomic orbitals that are built on the free atoms' Hartree–Fock orbitals. The frontier levels are that calculation's too, where the lowest empty one is often a diffuse state, and the dipole is about the centre of mass.", "tests": "Of 464 species that were searched again with twice the starts, 13 came out over 14 kJ/mol lower with outer waters, which is 2.5 powers of ten in a constant, and 13 as much higher. The largest fall was 25 kJ/mol. Of 925 searches of outer waters on ions that had several, 1 ended over 25 kJ/mol above their middle one, or the lower of two. Such a stray is left out, but wouldn't be noticed in a complex with a ligand, which nearly always has only one. In 189 reactions with no outer waters, ωB97M-V/def2-QZVPPD was 2.9 kJ/mol from the main method on average (4.2% of their free energies' mean size). In 189 reactions with no outer waters, ωB97M-V by Psi4 was 0.9 kJ/mol from the main method on average (1.3% of their free energies' mean size).", "runs": "The runs below include those on rival forms, whose warnings needn't apply to the forms that are used."}, "results": [{"model": "with 12 outer waters", "equation": "[Cu(C₃H₂O₄)₂(H₂O)]²⁻ + e⁻ ⇌ [Cu(C₃H₂O₄)₂(H₂O)]³⁻", "known_error": "Against 76 potentials that were measured, or follow from measured constants, ωB97M-V's values with 12 outer waters were 0.20 V off on average (34% of their mean size), with a mean error of +0.12. The other methods' average misses were: PBE0-D3(BJ) 0.19, r²SCAN-D4 0.31, CCSD(T) 0.08 (on 12). Between like-charged cases that differ only in the ion or the ligand, the 104 changes were off by 35% of their measured mean size, and 96% of the 83 of 0.2 V or more had the right sign. Within one oxidation state, the 46 changes were off by 14% of their measured mean size, and 100% of the 35 of 0.2 V or more had the right sign. The check of ωB97M-V, whose marks were 0.3 V, 50% and 85%, was passed. For the 12 with this ion, the mean error was −0.09, with a standard deviation of 0.09. Too few have this case's charges or this ligand to give an error for those.", "scatter": "Independent searches of one solute's outer waters scatter by about 6 kJ/mol, which here is a standard deviation of about 0.08 in the value.", "standard potential against the hydrogen electrode, in V": {"ωB97M-V": -0.38, "PBE0-D3(BJ)": -0.33, "r²SCAN-D4": -0.56}, "agreement": "The 3 methods agree in sign, and span 0.23, or 61% of ωB97M-V's value. They share the structures and the model of the water, whose errors aren't in that spread."}, {"model": "with no outer waters", "equation": "[Cu(C₃H₂O₄)₂(H₂O)]²⁻ + e⁻ ⇌ [Cu(C₃H₂O₄)₂(H₂O)]³⁻", "known_error": "Against 76 potentials that were measured, or follow from measured constants, ωB97M-V's values with no outer waters were 0.47 V off on average (83% of their mean size), with a mean error of +0.43. The other methods' average misses were: PBE0-D3(BJ) 0.36, r²SCAN-D4 0.27, LC-ωPBE-D3(BJ) 0.44, CCSD(T) 0.29 (on 12). Between like-charged cases that differ only in the ion or the ligand, the 104 changes were off by 29% of their measured mean size, and 99% of the 83 of 0.2 V or more had the right sign. Within one oxidation state, the 46 changes were off by 18% of their measured mean size, and 100% of the 35 of 0.2 V or more had the right sign. The check of ωB97M-V, whose marks were 0.3 V, 50% and 85%, was missed. For the 12 with this ion, the mean error was +0.38, with a standard deviation of 0.18. Too few have this case's charges or this ligand to give an error for those.", "standard potential against the hydrogen electrode, in V": {"ωB97M-V": -0.48, "PBE0-D3(BJ)": -0.68, "r²SCAN-D4": -0.87, "LC-ωPBE-D3(BJ)": -0.5}, "agreement": "The 4 methods agree in sign, and span 0.39, or 81% of ωB97M-V's value. They share the structures and the model of the water, whose errors aren't in that spread.", "in_another_continuum": {"ωB97M-V in C-PCM": -0.62}}], "free_energy's_parts_kJ_per_mol, with H₂ as the reductant": {"ωB97M-V energy in a vacuum": 1916.0, "ωB97M-V SMD solvation": -741.5, "the protons' cited hydration": -1112.5, "B3LYP-D4 nuclear motion, with spin and symmetry": -15.9, "total with no outer waters": 46.0, "ωB97M-V change to the model with outer waters": -9.5, "total with 12 outer waters": 36.5}, "species": [{"species": "[Cu(C₃H₂O₄)₂(H₂O)]²⁻", "spin": "doublet", "spins_tried": ["doublet"], "ωB97M-V_⟨S²⟩": 0.752, "coordination_number": 5, "shape": "square pyramidal", "opposite_each_other": ["carboxyl O of C₃H₂O₄ and carboxyl O of C₃H₂O₄", "carboxyl O of C₃H₂O₄ and carboxyl O of C₃H₂O₄"], "bonds_to_the_centre": [{"donor": "carboxyl O of C₃H₂O₄", "B3LYP-D4_lengths_Å": [1.972, 1.972, 1.975, 1.976], "ωB97M-V_bond_orders": [0.22, 0.22, 0.21, 0.21]}, {"donor": "H₂O", "B3LYP-D4_lengths_Å": [2.374], "ωB97M-V_bond_orders": [0.05]}], "ωB97M-V_charges_e": {"Cu": 1.39, "C₃H₂O₄, on average": -1.71, "H₂O": 0.03}, "ωB97M-V_spin_on_the_centre": 0.74, "most_positive_proton": {"on": "O", "ωB97M-V_charge_e": 0.42, "B3LYP-D4_bond_length_Å": 0.97}, "ωB97M-V_levels_eV": {"highest filled": -9.43, "lowest empty": 0.086}, "ωB97M-V_dipole_D": 2.07, "ωB97M-V_SMD_solvation_energy_kJ_per_mol": -758.0, "B3LYP-D4_zero_point_energy_kJ_per_mol": 346.3, "symmetry_number": 2, "searched": {"relaxations by the learned potential": 1232, "constitutions ranked by DFT": 124, "forms that DFT began to relax": 29}, "other_forms": [{"form": "[Cu(C₃H₂O₄)₂]²⁻", "spin": "doublet", "shape": "square planar", "donors": {"carboxyl O of C₃H₂O₄": 4}, "free_energy_above_it_with_no_outer_waters_kJ_per_mol": {"ωB97M-V": 0.6, "PBE0-D3(BJ)": -3.5, "r²SCAN-D4": 0.2, "LC-ωPBE-D3(BJ)": -4.5}}, {"form": "[Cu(C₃H₂O₄)₂(H₂O)₂]²⁻", "spin": "doublet", "shape": "square pyramidal", "donors": {"carboxyl O of C₃H₂O₄": 3, "H₂O": 2}, "free_energy_above_it_with_no_outer_waters_kJ_per_mol": {"ωB97M-V": 23.0, "PBE0-D3(BJ)": 21.3, "r²SCAN-D4": 19.8, "LC-ωPBE-D3(BJ)": 27.3}}], "B3LYP-D4_harmonic_wavenumbers_cm⁻¹": "40i 22 28 45 54 81 83 87 96 108 151 172 187 201 210 255 307 323 326 337 366 419 440 451 452 580 582 651 652 711 724 826 827 952 956 964 969 976 977 1156 1158 1286 1287 1343 1350 1407 1408 1418 1443 1574 1600 1603 1616 1632 3047 3049 3160 3160 3765 3843", "B3LYP-D4_atoms_Å": "Cu 0.000 0.000 0.000; O -0.855 0.346 1.743; C -0.466 1.241 2.579; O -1.061 1.465 3.648; C 0.797 2.031 2.242; C 0.802 2.655 0.848; O 0.539 1.894 -0.153; O 1.082 3.861 0.720; H 1.640 1.317 2.277; H 0.968 2.803 2.999; O -0.306 -1.932 0.280; C 0.463 -2.859 -0.166; O 0.204 -4.069 -0.034; C 1.758 -2.440 -0.859; C 1.574 -1.418 -1.979; O 0.904 -0.354 -1.716; O 2.088 -1.631 -3.092; H 2.283 -3.322 -1.239; H 2.392 -1.962 -0.091; O -2.069 0.348 -1.110; H -2.085 -0.169 -1.931; H -2.786 -0.027 -0.575", "forms_compared_with_outer_waters": {"about": "Each is from its own search, and as DFT left it. Their free energies are by ωB97M-V and the learned potential's vibrations, and are unsure by about 10 kJ/mol. ", "forms": [{"form": "[Cu(C₃H₂O₄)₂(H₂O)]²⁻", "spin": "doublet", "shape": "square pyramidal", "donors": {"carboxyl O of C₃H₂O₄": 4, "H₂O": 1}, "free_energy_kJ_per_mol": 0}, {"form": "[Cu(C₃H₂O₄)₂(H₂O)₂]²⁻", "spin": "doublet", "shape": "octahedral", "donors": {"carboxyl O of C₃H₂O₄": 4, "H₂O": 2}, "free_energy_kJ_per_mol": 10}]}, "its_clusters_with_outer_waters": [{"hydrogen_bonds_given_to_the_outer_waters": 2, "hydrogen_bonds_taken_from_them": 9, "ωB97M-V_charge_on_them_e": -0.48, "B3LYP-D4_bonds_to_the_centre_Å": {"carboxyl O of C₃H₂O₄": [1.955, 1.964, 1.979, 1.985], "H₂O": [2.296]}, "ωB97M-V_chemical_potential_less_that_with_no_outer_waters_kJ_per_mol": -19.1}], "the_first_cluster's_B3LYP-D4_atoms_Å": "Cu 0.000 0.000 0.000; O -0.774 0.202 1.810; C -0.972 1.318 2.403; O -1.889 1.477 3.237; C -0.024 2.469 2.104; C 0.066 2.876 0.639; O 0.130 1.964 -0.256; O 0.111 4.092 0.360; H 0.988 2.133 2.392; H -0.281 3.341 2.711; O 0.036 -1.927 0.331; C 0.633 -2.834 -0.339; O 0.333 -4.043 -0.230; C 1.776 -2.435 -1.263; C 1.481 -1.261 -2.184; O 0.946 -0.208 -1.709; O 1.800 -1.343 -3.395; H 2.108 -3.299 -1.846; H 2.610 -2.118 -0.611; O -2.119 -0.044 -0.882; H -2.186 -0.244 -1.843; H -2.653 -0.728 -0.410; O -2.365 -0.284 -3.656; H -1.479 -0.121 -4.047; H -2.779 0.608 -3.655; O 0.807 4.982 -2.193; H 0.596 4.719 -1.269; H 0.448 4.224 -2.700; O -3.588 -1.843 0.609; H -3.675 -1.388 1.477; H -3.046 -2.638 0.804; O 0.172 0.447 -4.640; H 0.852 -0.176 -4.276; H 0.356 0.530 -5.587; O 2.905 -3.579 -4.550; H 2.512 -2.777 -4.128; H 3.078 -3.314 -5.466; O -3.673 -0.695 3.221; H -2.984 -1.363 3.433; H -3.143 0.135 3.208; O -0.444 2.580 -2.942; H -0.136 1.849 -3.523; H -0.232 2.306 -2.022; O -1.947 -4.045 1.284; H -2.270 -4.946 1.432; H -1.123 -4.129 0.736; O -0.280 6.120 2.184; H 0.098 6.901 1.755; H -0.128 5.385 1.544; O -3.143 2.396 -3.359; H -2.180 2.560 -3.193; H -3.352 2.907 -4.155; O -2.445 3.899 4.428; H -3.120 3.689 5.089; H -2.233 3.033 4.005; O -1.295 -2.196 3.302; H -1.035 -1.423 2.758; H -1.489 -2.901 2.647"}, {"species": "[Cu(C₃H₂O₄)₂(H₂O)]³⁻", "spin": "singlet", "coordination_number": 3, "shape": "T-shaped", "opposite_each_other": ["carboxyl O of C₃H₂O₄ and carboxyl O of C₃H₂O₄"], "bonds_to_the_centre": [{"donor": "carboxyl O of C₃H₂O₄", "B3LYP-D4_lengths_Å": [1.913, 1.913], "ωB97M-V_bond_orders": [0.22, 0.22]}, {"donor": "H₂O", "B3LYP-D4_lengths_Å": [2.435], "ωB97M-V_bond_orders": [0.05]}], "ωB97M-V_charges_e": {"Cu": 0.71, "C₃H₂O₄, on average": -1.79, "H₂O": -0.12}, "most_positive_proton": {"on": "O", "ωB97M-V_charge_e": 0.376, "B3LYP-D4_bond_length_Å": 0.983}, "ωB97M-V_levels_eV": {"highest filled": -8.153, "lowest empty": 0.922}, "ωB97M-V_dipole_D": 11.78, "ωB97M-V_SMD_solvation_energy_kJ_per_mol": -1499.5, "B3LYP-D4_zero_point_energy_kJ_per_mol": 345.9, "symmetry_number": 2, "searched": {"relaxations by the learned potential": 616, "constitutions ranked by DFT": 29, "forms that DFT began to relax": 13}, "other_forms": [{"form": "[Cu(C₃H₂O₄)₂]³⁻", "spin": "singlet", "shape": "tetrahedral", "donors": {"carboxyl O of C₃H₂O₄": 4}, "free_energy_above_it_with_no_outer_waters_kJ_per_mol": {"ωB97M-V": -6.2, "PBE0-D3(BJ)": -1.9, "r²SCAN-D4": -1.6, "LC-ωPBE-D3(BJ)": -6.9}}, {"form": "[Cu(C₃H₂O₄)₂(H₂O)]³⁻", "spin": "singlet", "shape": "tetrahedral", "donors": {"carboxyl O of C₃H₂O₄": 3, "H₂O": 1}, "free_energy_above_it_with_no_outer_waters_kJ_per_mol": {"ωB97M-V": 2.2, "PBE0-D3(BJ)": 3.9, "r²SCAN-D4": 3.9, "LC-ωPBE-D3(BJ)": 3.4}}], "B3LYP-D4_harmonic_wavenumbers_cm⁻¹": "16 24 31 32 49 62 87 88 102 110 145 155 165 175 205 219 256 354 417 422 453 471 584 584 594 608 662 707 711 722 819 838 854 921 942 961 966 976 977 1150 1173 1266 1266 1355 1361 1414 1418 1436 1444 1569 1571 1587 1594 1618 3055 3072 3117 3139 3274 3486", "B3LYP-D4_atoms_Å": "Cu 0.000 0.000 0.000; O -0.822 -1.701 0.300; C -0.413 -2.846 -0.111; O -1.060 -3.897 0.080; C 0.912 -2.933 -0.871; C 0.666 -3.356 -2.330; O 0.054 -2.528 -3.072; O 1.068 -4.487 -2.703; H 1.546 -3.678 -0.373; H 1.425 -1.961 -0.863; O 0.785 1.739 0.143; C 2.020 2.047 -0.037; O 2.415 3.232 -0.068; C 3.022 0.919 -0.227; C 3.170 0.455 -1.691; O 2.424 0.977 -2.571; O 4.035 -0.430 -1.912; H 4.015 1.239 0.122; H 2.725 0.040 0.367; O -0.198 0.083 -2.426; H 0.709 0.447 -2.532; H -0.110 -0.881 -2.651", "forms_compared_with_outer_waters": {"about": "Each is from its own search, and as DFT left it. Their free energies are by ωB97M-V and the learned potential's vibrations, and are unsure by about 10 kJ/mol. ", "forms": [{"form": "[Cu(C₃H₂O₄)₂(H₂O)]³⁻", "spin": "singlet", "shape": "T-shaped", "donors": {"carboxyl O of C₃H₂O₄": 2, "H₂O": 1}, "free_energy_kJ_per_mol": 0}, {"form": "[Cu(C₃H₂O₄)₂(H₂O)]³⁻", "spin": "singlet", "shape": "tetrahedral", "donors": {"carboxyl O of C₃H₂O₄": 3, "H₂O": 1}, "free_energy_kJ_per_mol": 28}, {"form": "[Cu(C₃H₂O₄)₂(H₂O)₂]³⁻", "spin": "singlet", "shape": "tetrahedral", "donors": {"carboxyl O of C₃H₂O₄": 2, "H₂O": 2}, "free_energy_kJ_per_mol": 30}]}, "its_clusters_with_outer_waters": [{"hydrogen_bonds_given_to_the_outer_waters": 0, "hydrogen_bonds_taken_from_them": 13, "ωB97M-V_charge_on_them_e": -0.84, "B3LYP-D4_bonds_to_the_centre_Å": {"carboxyl O of C₃H₂O₄": [1.922, 1.925], "H₂O": [2.345]}, "ωB97M-V_chemical_potential_less_that_with_no_outer_waters_kJ_per_mol": -35.7}], "the_first_cluster's_B3LYP-D4_atoms_Å": "Cu 0.000 0.000 0.000; O -0.568 -1.774 0.473; C -0.193 -2.878 -0.066; O -0.750 -3.965 0.186; C 0.982 -2.854 -1.042; C 0.547 -3.208 -2.468; O -0.334 -2.490 -3.016; O 1.106 -4.192 -3.035; H 1.735 -3.574 -0.697; H 1.438 -1.854 -1.069; O 0.575 1.836 -0.073; C 1.548 2.316 -0.753; O 1.587 3.518 -1.109; C 2.695 1.397 -1.126; C 2.653 0.866 -2.566; O 1.609 1.029 -3.257; O 3.693 0.268 -2.959; H 3.647 1.930 -0.993; H 2.707 0.518 -0.462; O -0.758 0.045 -2.218; H 0.023 0.495 -2.613; H -0.665 -0.904 -2.488; O -3.138 -1.121 1.163; H -3.482 -1.696 1.864; H -2.239 -1.474 0.963; O -3.050 1.530 -1.727; H -2.687 2.156 -1.062; H -2.276 0.968 -1.956; O -2.902 1.485 2.226; H -2.558 2.085 1.534; H -2.959 0.599 1.804; O 3.863 -3.756 -3.285; H 3.776 -3.029 -3.950; H 2.933 -4.015 -3.109; O 0.309 -6.219 -1.080; H 0.710 -5.753 -1.838; H -0.097 -5.480 -0.571; O -1.793 3.139 0.202; H -0.917 2.688 0.119; H -1.571 4.064 -0.036; O 4.607 -1.849 -1.346; H 4.355 -2.583 -1.951; H 4.330 -1.046 -1.836; O 1.037 -4.135 -5.789; H 1.017 -4.168 -4.801; H 1.108 -3.189 -5.986; O 0.834 -0.955 -5.088; H 0.365 -1.548 -4.466; H 1.126 -0.207 -4.516; O 3.567 -1.582 -4.968; H 3.667 -0.871 -4.286; H 2.606 -1.534 -5.166; O -0.394 5.387 -0.715; H -0.073 6.001 -0.038; H 0.332 4.722 -0.822; O 3.386 4.293 -3.039; H 2.756 4.000 -2.338; H 3.372 3.574 -3.688"}], "run_times": ["a search by a learned potential (OrbMol-v2, with a cheap continuum), with single points and forces by B3LYP-D4 in C-PCM water in PySCF, 4 runs (22 to 31 atoms): 504 to 1,754 s each on 16 vCPUs (AMD EPYC, Intel Xeon).", "relaxation of the likeliest forms by B3LYP-D4 in C-PCM water, in PySCF, 5 runs (25 to 28 atoms): 429 to 2,702 s each on 16 vCPUs (AMD EPYC, Intel Xeon).", "a search by a learned potential (OrbMol-v2, with a cheap continuum and a closed-shell stand-in for the centre), with single points and forces by B3LYP-D4 in C-PCM water in PySCF, 2 runs (28 to 31 atoms): 1,498 to 1,821 s each on 16 vCPUs (Intel Xeon).", "a search by a learned potential (OrbMol-v2, with a cheap continuum), with single points by B3LYP-D4 in C-PCM water in PySCF (3 atoms): 18 s on 8 vCPUs (AMD EPYC).", "relaxation of the likeliest forms by B3LYP-D4 in C-PCM water, in PySCF (3 atoms): 17 s on 4 vCPUs (AMD EPYC).", "vibrations by B3LYP-D4 in C-PCM water, in PySCF, 2 runs (2 to 3 atoms): 5 to 7 s each on 4 vCPUs (AMD EPYC).", "def2-TZVPD single points in PySCF, in four functionals in SMD water, and in ωB97M-V also in C-PCM and a vacuum, 2 runs (2 to 3 atoms): 5 to 11 s each on 4 vCPUs (AMD EPYC).", "def2-TZVPD single points in PySCF, in four functionals in SMD water, and in ωB97M-V also in C-PCM and a vacuum, 11 runs (19 to 28 atoms): 615 to 2,385 s each on 8 vCPUs (AMD EPYC, Intel Xeon).", "vibrations by B3LYP-D4 in C-PCM water, in PySCF, 5 runs (19 to 22 atoms): 530 to 1,004 s each on 16 vCPUs (AMD EPYC).", "vibrations by B3LYP-D4 in C-PCM water, in PySCF (25 atoms): 798 s on 32 vCPUs (AMD EPYC).", "a search for forms with more bound waters by a learned potential (OrbMol-v2, with a cheap continuum), with single points by B3LYP-D4 in C-PCM water in PySCF, 2 runs (25 atoms): 102 to 160 s each on 8 vCPUs (AMD EPYC).", "a search of outer waters by a learned potential (OrbMol-v2, with a cheap continuum), 5 runs (58 to 61 atoms): 1,251 to 1,665 s each on 32 vCPUs (AMD EPYC).", "relaxation with outer waters by B3LYP-D4 in C-PCM water, in PySCF, 7 runs (58 to 61 atoms): 1,096 to 2,257 s each on 32 vCPUs (AMD EPYC, Intel Xeon).", "a search of outer waters by a learned potential (OrbMol-v2, with a cheap continuum), with a closed-shell stand-in for the centre, 2 runs (58 to 61 atoms): 1,619 to 1,797 s each on 32 vCPUs (AMD EPYC).", "def2-TZVPD single points in PySCF, in three functionals in SMD water, 5 runs (58 to 61 atoms): 1,311 to 1,840 s each on 32 vCPUs (AMD EPYC, Intel Xeon).", "vibrations with outer waters by B3LYP-D4 in C-PCM water, in PySCF, 8 runs (58 atoms): 2,104 to 3,202 s each on 32 vCPUs (AMD EPYC).", "relaxation of the likeliest forms by B3LYP-D4 in C-PCM water, in PySCF (22 atoms): 1,201 s on 8 vCPUs (AMD EPYC).", "relaxation by B3LYP-D4 in C-PCM water, in PySCF (2 atoms): 17 s on 4 vCPUs (AMD EPYC)."]}